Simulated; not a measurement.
{"formula": "Th2O(PO4)2", "space_group": "Cmce", "property": "point defect", "of": {"defect": "S on O's site", "site": ["O", "8f", 0, 0.0519, 0.6236]}, "method": {"name": "DD-RSH-CAM supercell at one k-point, with the atoms held where r²SCAN left them after a search in PBEsol, and corrected for its size", "program": "VASP 6.6.1, with our DFT code for the band gap and the permittivities, and pydefect 0.10.1 for the correction"}, "notes": ["An electron that might trap itself beside it wasn't sought.", "The remaining notes are on the crystal's structure and ground state.", "The gap in r²SCAN is typically 20 to 30% too narrow, by our tests."], "caution": "Some of these results are doubtful; see the notes after them.", "structure": {"cell": {"a": 7.219, "b": 9.266, "c": 12.915}, "sites": [["Th", "8f", 0, 0.2072, 0.0725], ["P", "8f", 0, 0.1104, 0.3595], ["O", "4a", 0, 0, 0], ["O", "8f", 0, 0.0519, 0.6236], ["O", "8f", 0, 0.1462, 0.2448], ["O", "16g", 0.167, 0.1822, 0.416]], "relaxed_in": "r²SCAN", "starting_structure": "a calculated one from the Materials Project"}, "values": {"stable_charges": null, "transition_levels": null}, "ground_state": {"method": "r²SCAN", "program": "our DFT code", "energy_above_hull_meV_per_atom": 9, "magnetic_order": "none"}, "notes_on_the_results": {"notes": ["Charges from +4 to −4 were calculated, in a supercell of 104 atoms whose images lie 11.7 Å apart. There, at one mean-value k-point, away from Γ, VASP relaxed 33 defect structures with PBEsol, and then, with r²SCAN, the best at each charge that the defect held. A relaxation stops, often at its first step in the second functional, once it is predicted to gain under 4 meV more in the first or 8 meV in the second, and that gain is counted. One that runs out of steps may have up to 50 meV left. The size correction (after Kumagai and Oba) uses a static permittivity of 8.7 to 9.6 by axis. Of three sites it is on the one that is lowest at a charge of 0, by 0.23 and 0.44 eV in PBEsol. Its other charges were started only there, and on another site its levels may differ. Of the four sites that O has, only three were calculated.", "VASP then ran DD-RSH-CAM on nine of the defect's structures and on the perfect cell, with the atoms held. Those are the states that were stable in r²SCAN or might become so, and the hybrid hasn't tested any other charge. The valence-band top is the perfect cell's highest level, moved by r²SCAN's step from its k-point to the true top, and the gap of 9.3 eV is DD-RSH-CAM's by our DFT code. These values leave out spin–orbit coupling, which narrows the ground state's gap by 0.10 eV. DD-RSH-CAM's share of exact exchange falls from 100% at short range to 34% at long range, which is the inverse of the crystal's electronic permittivity, and is half way between at 0.4 Å. Where a band edge is made of f levels, DD-RSH-CAM's gap can be far too wide. In our tests of CeO₂ and ThO₂, whose f shells are empty, it is 5.0 and 7.3 eV, where HSE06 gives 3.6 and 6.1.", "Its levels in DD-RSH-CAM aren't settled, since not every run finished soundly.", "Counting from the valence-band top, the study from r²SCAN's energies, in HSE06's gap of 7.0 eV, has (+3/+2) at 0.68 eV; (+2/0) at 1.94 eV; (0/−2) at 5.22 eV; (−2/−4) at 6.18 eV. That puts (+3/+2) 6.28 eV, (+2/0) 5.01 eV, (0/−2) 1.73 eV and (−2/−4) 0.77 eV below HSE06's conduction-band bottom. Not all of that study's levels are settled.", "These further numbers aren't settled. By DD-RSH-CAM's own states, at +3, +2, +1, 0, −1, −2, −3 and −4, (+3/+2) lies 2.18 eV above the valence-band top, (+2/0) lies 3.47 eV above the valence-band top, (0/−2) lies 2.00 eV below the conduction-band bottom and (−2/−4) lies 1.07 eV below the conduction-band bottom."], "on_the_method": {"known_error": "This sort of defect wasn't checked systematically, but donors' levels deeper than 0.1 eV were 0.4 eV from measured ones on average, and anion vacancies' 0.2 eV."}}, "run_times": {"this_property": ["Our DFT code, r²SCAN DFPT permittivity and Born charges with their ground state (26 atoms, 24 k-points, further k-points of its own for the field's response): 20 s on 16 vCPUs (AMD EPYC).", "Our DFT code, RPA@r²SCAN dielectric matrix at one q-point with its ground state (26 atoms, 3 k-points, 1,802 empty bands, 150 eV screening cutoff): 72 s on 16 vCPUs (Intel Xeon).", "Our DFT code, DD-RSH-CAM single point (26 atoms, 16 k-points): 3.2 min on 16 vCPUs (Intel Xeon).", "Our DFT code, r²SCAN single point (26 atoms, 24 k-points): 16 s on 4 vCPUs (Intel Xeon).", "Our DFT code, HSE06 single point (26 atoms, 16 k-points): 49 s on 16 vCPUs (AMD EPYC).", "Our DFT code, r²SCAN single point with band energies (26 atoms, 75 k-points, bands at 4 k-points): 6 s on 16 vCPUs (AMD EPYC).", "Our DFT code, r²SCAN DFPT Γ-point phonons, permittivity and Born charges with their ground state (26 atoms, 24 k-points, further k-points of its own for the field's response): 84 s on 16 vCPUs (Intel Xeon).", "pydefect, finite-size charge corrections, 43 runs: 2 to 4 s each on 4 vCPUs, summing to 92 s.", "Its runs, timed or not, include those on the perfect crystal, and the semilocal search for the defect's structures."]}}